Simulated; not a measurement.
{"material": "amorphous SiO₂/largely crystalline HfO₂ with an oxide layer of 50% Gd and 50% Sm", "family": "dipole layers between amorphous silica and largely crystalline hafnia", "design": {"dopant": "Sm", "codopant": "Gd", "share": 50}, "added_cations_1e14_per_cm2": {"Gd": 3.63, "Sm": 3.63}, "method": "Learned potentials made this structure. NEP89 quenched the two films, and PET-MAD relaxed them, and then, with every mass set to 25 u, melted the middle of the stack at 5000 K, held it at 3200 K for 4.5 ps, cooled it to 1400 K in 9 ps and then to 100 K, and relaxed it. r²SCAN in VASP at 420 eV (PAW, Γ point, dipole correction) then relaxed it for up to 12 steps, towards 0.12 eV/Å. Atoms tagged 0 stayed where the potentials put them, and those tagged 2 moved as one body. A threshold shift is the vacuum step of a blank, which is the same stack with a layer of HfO₂, less this stack's. The learned potential is poor for open 4f shells, so it melted Y in place of Gd, and only the DFT relaxation tells the two apart. There Gd is trivalent, with its 4f electrons held in the core, so their levels are left out of the gap. The learned potential is poor for open 4f shells, so it melted Y in place of Sm, and only the DFT relaxation tells the two apart. There Sm is trivalent, with its 4f electrons held in the core, so their levels are left out of the gap. Our DFT code has no PAW file of Eu, Gd or Yb with 4f in the core, so VASP calculated these cells. The undoped ones are our DFT code's.", "check_against_measurements": "This method missed its check: for six elements, differences between mean shifts were 0.32 V off, where 0.25 was allowed and predicting no change gives 0.44. That supports a large change's direction, and not its size. The other quantities are unchecked. Measured with Gd alone, in other stacks: about −0.35 V from a cap of unknown dose, though +0.11 V without the gate's silicon overlayer (Caraveo-Frescas et al., Applied Physics Letters, 2012). No measured shift was compared for Sm.", "limits": "There is no silicon channel, gate metal or fixed charge, and the layer was put at the interface by hand. The potentials have no explicit long-range electrostatics. PET-MAD's energies favour large dipoles more than r²SCAN's do, so it probably exaggerates differences between layers. The slab's free faces can set its gap. The melt's height is fixed by an assumed volume for each oxide, which the added thickness mostly repeats.", "note": "This is one small glass. Its step scatters from glass to glass by 0.6 to 1.2 V, depending on the layer, so only the mean of many is a prediction. A state's shares are of its weight inside VASP's PAW spheres, and another division would give other shares.", "caution": "Some of these results are doubtful; see the notes after them.", "zero_of_the_shifts": "The blank only adds HfO₂ to HfO₂, which should shift nothing, yet its vacuum step lies 0.26 ± 0.05 V from that of the stack with no layer, for an unknown cause. So the zero of these shifts is unsure by about that much, and those from the blank were mostly more negative than the measured ones.", "threshold_shift_of_all_cells_V": {"mean": -0.564, "standard_error": 0.083, "cells": 127, "mean_from_the_stack_with_no_layer": -0.296}, "r2SCAN": {"vacuum_step_hafnia_less_silica_eV": -2.006, "slab_gap_eV": 3.295, "highest_filled_state_shares": {"Si": 0.0, "O": 0.95, "Hf": 0.0, "Sm": 0.02, "Gd": 0.02}, "lowest_empty_state_shares": {"Si": 0.0, "O": 0.14, "Hf": 0.86, "Sm": 0.0, "Gd": 0.0}, "threshold_shift_V": -0.396, "largest_force_left_eV_per_angstrom": 0.52, "dopants": {"Gd": {"effective_coordination_number": 5.26, "oxygen_bond_angstrom": 2.31, "share_of_its_oxygens_on_Si": 0.57, "share_of_its_oxygens_on_Hf": 0.52}, "Sm": {"effective_coordination_number": 5.27, "oxygen_bond_angstrom": 2.345, "share_of_its_oxygens_on_Si": 0.83, "share_of_its_oxygens_on_Hf": 0.22}}, "Si_O_Si_bridges": 35, "oxygens_on_one_Si": 26, "O_O_bonds": 0}, "structure_from_the_learned_potentials": {"cell_angstrom": [10.5, 10.5, 29.0], "elements": "Si O O O O O Si Si Si O O Si O O O O Si O Si O O Si Si O O O Si O O Si O O Si Si O Si O Si O O Si Si Si O O O O O Si O O O O O O O O O Si O O O Si O Si O Si O O O Si O Hf Hf Hf O O O O O O O O O O O O Hf Hf Hf O O Hf Hf Hf O Hf Hf O Hf Hf O O O O O Hf O O O Hf Hf O Hf O O O Hf O Hf O O O O O O O O Hf O O O O O O Hf Hf Hf O Hf O O O O O Sm Gd Gd O O Gd O Sm O Sm O O O Gd O O O O Sm", "tags": "11100010111010010101100000010100011110001100100101010010101101101001010122221122211221111112112221212121112211112111221221111222221221212221112211111111111111111111", "positions_angstrom": [[8.27, 5.651, 11.154], [9.038, 5.361, 9.718], [2.623, 7.82, 12.285], [1.648, 9.165, 5.482], [3.771, 7.743, 5.104], [7.476, 1.032, 5.745], [3.836, 1.845, 14.614], [8.667, 5.42, 8.159], [7.837, 1.404, 13.908], [1.156, 0.133, 12.352], [6.976, 2.244, 14.965], [5.131, 8.196, 5.891], [8.192, 4.157, 11.797], [7.151, 5.95, 8.039], [3.136, 3.356, 7.048], [7.445, 1.862, 9.556], [9.757, 3.975, 6.136], [9.178, 2.209, 13.424], [4.71, 3.02, 7.02], [4.508, 1.297, 13.191], [1.913, 4.224, 9.286], [0.182, 9.459, 6.098], [2.316, 7.725, 5.801], [6.136, 0.165, 7.768], [9.752, 8.157, 5.761], [8.655, 4.036, 7.325], [6.038, 0.501, 6.208], [1.194, 8.91, 10.326], [9.465, 2.635, 5.331], [1.486, 4.759, 10.794], [4.958, 1.707, 6.082], [1.26, 6.576, 5.382], [10.224, 6.617, 5.946], [2.091, 7.639, 10.776], [7.042, 1.276, 12.424], [5.487, 1.656, 11.907], [7.022, 7.609, 13.612], [5.891, 5.716, 7.05], [1.317, 1.88, 8.349], [0.708, 3.971, 6.853], [6.012, 1.366, 9.075], [0.266, 0.712, 17.352], [0.189, 0.71, 8.508], [9.818, 6.382, 7.518], [7.484, 5.025, 14.397], [0.458, 9.828, 7.674], [9.933, 0.17, 5.383], [5.253, 0.836, 10.466], [9.016, 1.282, 6.099], [2.283, 1.51, 14.657], [6.062, 6.858, 5.876], [10.327, 0.578, 10.08], [9.345, 1.273, 7.719], [4.539, 5.926, 7.941], [3.46, 7.429, 9.801], [2.402, 7.455, 7.411], [0.337, 3.892, 11.52], [9.585, 5.311, 5.208], [0.294, 9.923, 11.237], [1.129, 6.347, 10.569], [4.741, 8.423, 7.462], [4.462, 0.824, 15.813], [6.39, 6.211, 14.049], [5.104, 2.772, 8.564], [5.078, 1.086, 17.273], [5.697, 9.625, 5.385], [1.774, 3.389, 7.918], [2.848, 4.892, 11.695], [5.662, 4.224, 6.45], [0.819, 2.3, 17.44], [3.788, 7.325, 8.218], [5.395, 3.199, 11.583], [4.417, 4.462, 23.456], [7.917, 9.714, 23.474], [6.166, 1.797, 22.359], [7.917, 0.682, 22.081], [1.156, 7.928, 18.397], [0.371, 8.222, 14.091], [6.168, 8.42, 23.843], [4.418, 3.209, 21.871], [7.92, 8.464, 21.888], [9.453, 1.833, 20.18], [2.589, 6.639, 20.239], [6.164, 5.609, 23.888], [6.163, 0.363, 23.895], [4.891, 2.708, 17.618], [5.929, 7.354, 20.267], [0.84, 2.672, 19.572], [4.807, 9.373, 19.896], [4.35, 6.172, 19.387], [6.216, 1.88, 20.246], [4.417, 0.681, 22.074], [7.968, 4.284, 19.801], [1.083, 9.16, 19.882], [4.416, 9.716, 23.471], [0.916, 0.683, 22.074], [0.916, 4.463, 23.461], [7.928, 7.91, 19.635], [4.419, 8.461, 21.887], [4.486, 7.531, 16.478], [7.915, 4.462, 23.459], [7.774, 6.016, 18.975], [2.667, 0.366, 23.892], [0.695, 0.378, 18.931], [9.128, 0.718, 17.372], [6.65, 0.695, 17.335], [2.668, 7.052, 22.368], [9.663, 3.17, 23.834], [6.845, 9.833, 19.722], [6.83, 6.251, 10.878], [4.515, 2.709, 19.654], [0.836, 5.948, 19.174], [9.67, 8.422, 23.844], [7.782, 9.55, 16.342], [8.818, 8.039, 15.536], [0.612, 5.704, 17.232], [7.917, 5.937, 22.076], [9.666, 1.8, 22.363], [2.039, 4.238, 18.957], [9.668, 7.053, 22.369], [2.668, 5.61, 23.889], [2.854, 9.619, 20.28], [9.178, 6.437, 12.321], [9.846, 7.358, 20.253], [2.659, 2.041, 20.259], [2.668, 3.17, 23.826], [0.912, 3.21, 21.877], [9.668, 0.365, 23.896], [2.667, 1.799, 22.357], [7.916, 3.21, 21.874], [1.216, 4.948, 14.616], [9.666, 5.61, 23.889], [0.918, 5.935, 22.075], [5.986, 8.796, 16.325], [0.917, 8.46, 21.887], [7.842, 1.113, 19.008], [0.917, 9.717, 23.47], [6.167, 7.052, 22.367], [6.166, 3.168, 23.828], [8.944, 8.246, 13.416], [0.784, 10.112, 16.295], [4.385, 8.086, 18.462], [4.418, 5.935, 22.07], [2.667, 8.422, 23.841], [2.923, 7.847, 15.31], [8.842, 2.248, 11.106], [6.136, 3.898, 15.948], [0.348, 7.762, 16.277], [10.013, 4.419, 19.732], [8.158, 10.372, 14.438], [5.012, 5.138, 11.032], [5.071, 5.84, 13.12], [2.854, 6.121, 13.591], [4.411, 0.519, 18.649], [1.886, 9.858, 14.151], [8.635, 8.746, 18.045], [7.693, 3.066, 18.344], [5.433, 4.505, 19.708], [2.003, 4.101, 16.485], [9.386, 9.387, 11.819], [5.586, 6.146, 15.528], [3.885, 5.76, 17.492], [4.109, 3.402, 15.077], [9.682, 4.416, 13.475]]}, "structure_after_r2SCAN": {"cell_angstrom": [10.5, 10.5, 29.0], "elements": "Si O O O O O Si Si Si O O Si O O O O Si O Si O O Si Si O O O Si O O Si O O Si Si O Si O Si O O Si Si Si O O O O O Si O O O O O O O O O Si O O O Si O Si O Si O O O Si O Hf Hf Hf O O O O O O O O O O O O Hf Hf Hf O O Hf Hf Hf O Hf Hf O Hf Hf O O O O O Hf O O O Hf Hf O Hf O O O Hf O Hf O O O O O O O O Hf O O O O O O Hf Hf Hf O Hf O O O O O Sm Gd Gd O O Gd O Sm O Sm O O O Gd O O O O Sm", "tags": "11100010111010010101100000010100011110001100100101010010101101101001010122221122211221111112112221212121112211112111221221111222221221212221112211111111111111111111", "positions_angstrom": [[8.276, 5.49, 11.076], [9.128, 5.263, 9.687], [2.828, 7.732, 12.351], [1.648, 9.165, 5.482], [3.771, 7.743, 5.104], [7.476, 1.032, 5.745], [3.704, 1.664, 14.39], [8.667, 5.42, 8.159], [7.631, 1.067, 13.884], [1.035, 0.069, 12.36], [6.701, 1.847, 14.926], [5.131, 8.196, 5.891], [8.192, 3.997, 11.728], [7.151, 5.95, 8.039], [3.136, 3.356, 7.048], [7.374, 1.766, 9.558], [9.757, 3.975, 6.136], [8.955, 1.943, 13.477], [4.71, 3.02, 7.02], [4.214, 1.096, 12.931], [1.906, 4.244, 9.261], [0.182, 9.459, 6.098], [2.316, 7.725, 5.801], [6.136, 0.165, 7.768], [9.752, 8.157, 5.761], [8.655, 4.036, 7.325], [6.038, 0.501, 6.208], [1.243, 8.771, 10.413], [9.465, 2.635, 5.331], [1.541, 4.619, 10.827], [4.958, 1.707, 6.082], [1.26, 6.576, 5.382], [10.224, 6.617, 5.946], [2.19, 7.539, 10.879], [6.858, 0.924, 12.392], [5.374, 1.419, 11.794], [7.042, 7.356, 13.687], [5.891, 5.716, 7.05], [1.317, 1.88, 8.349], [0.708, 3.971, 6.853], [5.956, 1.292, 9.043], [0.009, 0.254, 16.978], [0.189, 0.71, 8.508], [9.818, 6.382, 7.518], [7.455, 4.771, 14.438], [0.458, 9.828, 7.674], [9.933, 0.17, 5.383], [5.126, 0.663, 10.333], [9.016, 1.282, 6.099], [2.122, 1.6, 14.678], [6.062, 6.858, 5.876], [10.356, 0.445, 10.056], [9.345, 1.273, 7.719], [4.539, 5.926, 7.941], [3.467, 7.372, 9.801], [2.402, 7.455, 7.411], [0.391, 3.733, 11.527], [9.585, 5.311, 5.208], [0.269, 9.785, 11.219], [1.23, 6.229, 10.794], [4.741, 8.423, 7.462], [4.222, 0.347, 15.388], [6.394, 5.902, 13.885], [5.104, 2.772, 8.564], [4.786, 0.542, 16.896], [5.697, 9.625, 5.385], [1.774, 3.389, 7.918], [2.976, 4.6, 11.604], [5.662, 4.224, 6.45], [0.535, 1.831, 17.113], [3.788, 7.325, 8.218], [5.466, 2.964, 11.503], [3.999, 3.716, 23.05], [7.499, 8.969, 23.068], [5.748, 1.052, 21.953], [7.499, -0.063, 21.675], [0.735, 7.319, 18.121], [0.36, 7.966, 13.802], [5.75, 7.675, 23.437], [4.0, 2.464, 21.465], [7.502, 7.718, 21.482], [9.103, 1.087, 19.844], [2.197, 5.944, 19.902], [5.746, 4.864, 23.482], [5.745, -0.382, 23.489], [4.525, 2.134, 17.291], [5.639, 6.484, 19.947], [0.488, 2.05, 19.215], [4.224, 8.931, 19.574], [4.014, 5.497, 19.182], [5.741, 1.101, 19.857], [3.999, -0.064, 21.668], [7.572, 3.741, 19.414], [0.509, 8.609, 19.519], [3.998, 8.971, 23.065], [0.498, -0.062, 21.668], [0.498, 3.718, 23.055], [7.455, 7.308, 19.312], [4.001, 7.716, 21.481], [4.411, 7.025, 16.432], [7.497, 3.716, 23.053], [7.421, 5.427, 18.409], [2.249, -0.379, 23.486], [0.388, -0.134, 18.554], [8.871, 0.294, 16.912], [6.33, 0.092, 17.069], [2.25, 6.306, 21.962], [9.245, 2.424, 23.428], [6.248, 9.11, 19.544], [6.857, 6.058, 10.677], [4.127, 2.095, 19.304], [0.45, 5.303, 18.87], [9.252, 7.677, 23.438], [7.753, 9.066, 16.17], [8.956, 7.69, 15.51], [0.351, 5.015, 16.97], [7.499, 5.192, 21.67], [9.248, 1.055, 21.957], [1.793, 3.618, 18.707], [9.25, 6.308, 21.963], [2.25, 4.865, 23.483], [2.283, 9.012, 19.999], [9.11, 6.273, 12.277], [9.361, 6.652, 19.881], [2.293, 1.352, 19.891], [2.25, 2.425, 23.42], [0.494, 2.464, 21.471], [9.25, -0.38, 23.49], [2.249, 1.054, 21.951], [7.498, 2.465, 21.468], [1.259, 4.886, 14.547], [9.248, 4.865, 23.483], [0.5, 5.189, 21.669], [6.084, 8.026, 16.541], [0.499, 7.715, 21.481], [7.494, 0.316, 18.749], [0.499, 8.971, 23.064], [5.749, 6.307, 21.961], [5.748, 2.423, 23.422], [8.942, 8.064, 13.308], [0.702, 9.727, 15.974], [3.93, 7.438, 18.355], [4.0, 5.19, 21.664], [2.249, 7.677, 23.435], [2.87, 7.524, 15.31], [8.813, 1.983, 11.128], [6.044, 3.598, 15.957], [0.565, 7.032, 15.867], [9.641, 3.761, 19.386], [7.98, 9.998, 14.324], [5.08, 4.816, 10.653], [5.313, 5.529, 12.72], [3.178, 5.774, 13.532], [3.957, -0.135, 18.141], [1.975, 9.572, 14.032], [8.328, 8.834, 18.27], [7.323, 2.415, 18.097], [5.154, 3.822, 19.443], [1.965, 3.486, 16.2], [9.33, 9.247, 11.728], [5.239, 5.771, 15.116], [3.908, 5.152, 17.233], [4.12, 3.176, 14.84], [9.65, 4.211, 13.501]]}, "notes_on_the_results": {"known_limit": "Where our DFT code holds a lanthanide's 4f shell in the core, it uses pslibrary's PAW files with an added f projector. That projector was set by agreement with VASP, so a repeat in VASP isn't wholly independent. "}, "run_times": ["melt and quench of 2 cells with the learned potential PET-MAD, 64 runs (164 atoms): 3,923 to 6,856 s each on 4 vCPUs (AMD EPYC).", "r²SCAN relaxation in VASP, 127 runs (164 atoms): 1,276 to 7,498 s each on 16 vCPUs (AMD EPYC, Intel Xeon).", "HSE06 single point in VASP, 4 runs (164 atoms): 1,474 to 2,266 s each on 16 vCPUs (AMD EPYC)."]}